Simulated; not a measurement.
{"formula": "Ca2Ge", "space_group": "Pnma", "property": "point defect", "of": {"defect": "Mg on Ca's site", "site": ["Ca", "4c", 0.1531, 0.25, 0.5757]}, "method": {"name": "HSE06 supercell at one k-point, with the atoms held where r²SCAN left them after a search in PBEsol, and corrected for its size", "program": "VASP 6.6.1, with our DFT code for the band gap and the permittivities, and pydefect 0.10.1 for the correction", "known_error": "This sort of defect wasn't checked systematically, but donors' levels deeper than 0.1 eV were 0.3 eV from measured ones on average, and anion vacancies' 0.5 eV."}, "notes": ["An electron that might trap itself beside it wasn't sought. Only the nearest neighbours are listed, so longer bonds may be left out."], "caution": "Some of these results are doubtful; see the notes after them.", "structure": {"cell": {"a": 7.654, "b": 4.832, "c": 9.015}, "sites": [["Ca", "4c", 0.0188, 0.25, 0.1768], ["Ca", "4c", 0.1531, 0.25, 0.5757], ["Ge", "4c", 0.2536, 0.25, 0.8966]], "relaxed_in": "r²SCAN", "starting_structure": "a calculated one from the Materials Project"}, "values": {"host_band_gap_eV": 0.74, "stable_charges": [0], "transition_levels": []}, "ground_state": {"method": "r²SCAN", "program": "our DFT code", "energy_above_hull_meV_per_atom": 0, "magnetic_order": "none"}, "notes_on_the_results": {"notes": ["Charges from +2 to −2 were calculated, in a supercell of 48 atoms whose images lie 11.8 Å apart. There, at one mean-value k-point, away from Γ, VASP relaxed 16 defect structures with PBEsol, and then, with r²SCAN, the best at each charge that the defect held. A relaxation stops, often at its first step in the second functional, once it is predicted to gain under 4 meV more in the first or 8 meV in the second, and that gain is counted. One that runs out of steps may have up to 50 meV left. The size correction (after Kumagai and Oba) uses a static permittivity of 23 to 27 by axis. Of two sites it is on the one that is lowest at a charge of 0, by 0.54 eV in PBEsol. Its other charges were started only there, and on another site its levels may differ.", "VASP then ran HSE06 on two of the defect's structures and on the perfect cell, with the atoms held. Those are the states that were stable in r²SCAN or might become so, and the hybrid hasn't tested any other charge. The valence-band top is the perfect cell's highest level, moved by r²SCAN's step from its k-point to the true top, and the gap of 0.7 eV is HSE06's by our DFT code.", "The defect is neutral at every Fermi level, with no level found in the gap. No positive state was found to be stable in the gap. No negative state was found to be stable in the gap (though the crossing (0/−1) lies only 0.31 eV inside the conduction band).", "Counting from the valence-band top, the study from r²SCAN's energies, in the same gap, has no level in the gap.", "At a charge of 0, it has 4 Ge at 2.89 to 2.96 Å and 7 Ca at 3.43 to 3.57 Å, where Ca had 4 Ge at 2.99 to 3.07 Å and 7 Ca at 3.54 to 3.63 Å.", "Another form of this crystal is 1 meV per atom lower, so this one may be unstable to a distortion that this supercell can't hold.", "The remaining notes are on the crystal's structure and ground state.", "At its size, the gap in r²SCAN is typically 20 to 40% too narrow, by our tests, and can be under half the real one."]}, "run_times": {"this_property": ["Our DFT code, r²SCAN single point (12 atoms, 45 k-points): 9 s on 4 vCPUs (AMD EPYC).", "Our DFT code, HSE06 single point with band energies (12 atoms, 54 k-points, bands at 3 k-points): 2.9 min on 16 vCPUs (AMD EPYC).", "Our DFT code, r²SCAN single point with band energies (12 atoms, 72 k-points, bands at 4 k-points): 10 s on 4 vCPUs (AMD EPYC).", "Our DFT code, r²SCAN DFPT Γ-point phonons, permittivity and Born charges with their ground state (12 atoms, 120 k-points, further k-points of its own for the field's response): 1.8 min on 16 vCPUs (AMD EPYC).", "pydefect, finite-size charge corrections, 14 runs: 1 to 2 s each on 4 vCPUs (AMD EPYC), summing to 25 s.", "Its runs, timed or not, include those on the perfect crystal, and the semilocal search for the defect's structures."]}}